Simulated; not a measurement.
{"formula": "MnPd4Au", "space_group": "C2/m", "property": "magnetocrystalline anisotropy and orbital moments", "method": {"name": "r²SCAN with spin–orbit coupling, in the projected form, by second variation, summed by tetrahedra", "program": "dft", "known_error": "On 20 ferromagnetic metals in our tests, given their measured structures and orders, it had the measured easy direction for 16 and the anisotropy constant within a factor of two for 10, but another order can reverse its sign. r²SCAN has no unique form for spins that can tilt. On 60 random magnets with small cells, in the DFT code but with smearing, older PAW data and coarser k-meshes, the spin–orbit part in its multicollinear form, which we trust less, differed from the projected form's by a median of 21%, and had the other sign for 6. In the projected form, second variation came within 10% of self-consistent runs for 56 of the 58 of those that had both."}, "notes": ["The anisotropy is for 0 K, and includes the dipolar energy. We haven't tested the orbital moments against measurements.", "An element's sites are numbered as they come in the structure.", "The remaining notes are on the crystal's structure and ground state.", "r²SCAN can give a metal moments that are too large, or that the real one lacks, and can choose the wrong order."], "caution": "Some of these results are doubtful; see the notes after them.", "values": {"anisotropy_constant_MJ_per_m3": 0.027, "anisotropy_energy_meV_per_magnetic_atom": 0.016, "easy_axis": "[−0.54 0 1]", "hard_axis": "[1 0 0.74]", "direction_is_clear_of_the_k_point_error": false, "orbital_moments_μB": {"spins along [−0.54 0 1]": {"Mn": 0.015, "Pd1": 0.003}, "spins along b": {"Mn": 0.015, "Pd1": -0.002}}}, "structure": {"cell": {"a": 4.822, "b": 8.38, "c": 4.815, "beta": 108.98}, "sites": [["Mn", "2a", 0, 0, 0], ["Pd", "4g", 0, 0.3326, 0], ["Pd", "4h", 0, 0.1653, 0.5], ["Au", "2d", 0, 0.5, 0.5]], "relaxed_in": "r²SCAN", "starting_structure": "a calculated one from the Alexandria database"}, "ground_state": {"method": "r²SCAN", "program": "dft", "energy_above_hull_meV_per_atom": 8, "magnetic_order": "antiferromagnetic"}, "notes_on_the_results": {"notes": ["In the calculated order, spins are opposed in 3/4 of the Mn–Mn pairs at 4.83 Å and in all at 5.60 Å. The real crystal's pattern can be another.", "Spin–orbit coupling is added to the collinear state by second variation. In r²SCAN the spin moments within atomic spheres are Mn ±4.27 μB.", "The easiest direction comes out as [−0.54 0 1]. Spins along b cost 0.0156 meV per magnetic atom more, and along [1 0 0.74], the hardest, 0.1400. The barrier between the first two is K = 0.0271 MJ/m³, to within about 0.0172 from the k-points and how they are summed. K is too near its error, so which direction is easier isn't settled.", "In meV per magnetic atom, the energy along b less that along [−0.54 0 1] is made of −0.0026 from spin–orbit coupling in second variation with smearing, +0.0020 from removing the smearing and +0.0162 from the dipolar fields between the atoms (without a sample's shape). Half the change in each element's spin–orbit energy is Mn +0.0292, Pd −0.1128, Au +0.0650. That splits what two elements cause together equally between them, and would add up to the first part if second order were exact. The shares leave out what removing the smearing adds, so they are at best a rough guide to which element causes the anisotropy.", "Orbital moments are means over a site's atoms, projected on orthogonalised (Löwdin) atomic orbitals, in second variation, and positive where parallel to the atom's spin.", "The elements' parts nearly cancel, so second variation may be far off a self-consistent result.", "The dipolar part is summed over the spin density of the run without spin–orbit coupling. It leaves out each atom's field on itself, taking an atom to be all the points that lie nearest to it. With touching spheres as the atoms, it would be +0.0161 meV per magnetic atom, in place of +0.0162.", "In its projected form, r²SCAN sees the spin density only along the direction that is being tested, so a tilt of the spins away from that direction has no exchange field.", "The finest k-mesh has 1,728 points. The directions' energies are summed on it by tetrahedra, which have no smearing but converge more slowly with the k-mesh. The density, the spin and orbital moments and the elements' shares have a Gaussian smearing of 0.1 eV. The PAW data and the cutoff, of 528 eV, are the defaults of the DFT code."]}, "run_times": {"this_property": ["r²SCAN single point (12 atoms, 216 k-points, spin-polarised): 34 s on 8 vCPUs (Intel Xeon).", "NumPy and SciPy, dipolar sum over the spin density: 5 s on 8 vCPUs (Intel Xeon).", "r²SCAN single point with force-theorem magnetic anisotropy, continued from the converged state (12 atoms, 216 k-points, 1,728-point k-mesh for the non-self-consistent bands, spin-polarised): 5.9 min on 8 vCPUs (Intel Xeon).", "Together these used 52 vCPU-minutes."]}}